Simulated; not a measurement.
{"material": "amorphous SnO₂", "defect": "Ni in place of Sn", "method": "These results are calculated by density functional theory, in the hybrid HSE06 unless a key names another functional. The film is modelled by 6 periodic cells, with no surface, which were chosen from 8 for a low energy and a wide gap. First the learned potential PET-MAD-S 1.6 quenched them from the melt at about 60 K/ps, with springs to keep hot anions from pairing. r²SCAN then aged each by keeping whichever of over 100 local disturbances lowered it, and r²SCAN+rVV10 relaxed it to zero stress. Plain r²SCAN then relaxed its atoms once more. Each site is a random Sn atom of a cell. The film only relaxes about the defect, and isn't melted or annealed with it, so an impurity that was there during growth may be bonded otherwise. Our plane-wave PAW DFT code relaxed each charge at fixed volume and spin, first in r²SCAN (500 eV) from distorted starts and from the neighbouring charges' structures, and then in HSE06 (450 eV) from the best of those, at the k-point (¼, ¼, ¼), with Γ too for the band edges. Spin–orbit coupling and zero-point motion are left out. Charged cells have Kumagai and Oba's correction, and vertical levels that of Gake et al., both in our own code, with the film's dielectric constants from perturbation theory in r²SCAN, at Γ in one to three of its cells.", "known_error": "In our tests, mostly on vacancies, H and main-group guests in oxides and nitrides, a site's thermodynamic level in HSE06 moved by 0.05 eV in VASP at the same structures (root mean square), by 0.2 in a cell four times as large, and by 0.2 with 60% more starts, which moved a mean of six sites by 0.1. Most hardly moved, and a few by 1 eV or more. Those starts moved HSE06's vertical levels by 0.4 eV, and formation energies in both HSE06 and r²SCAN by 0.2, apart from two sites in Si₃N₄. Where we compared them, HSE06's gaps of such cells lay from about 1.5 eV under measured ones (SiO₂ and AlN) to about 1 over (Nb₂O₅), so whether a level near an edge is in a real film's gap isn't settled.", "check_against_measurements": "In HSE06, eleven vertical levels in amorphous oxides were 0.9 eV from measured absorption, photoemission and detrapping energies (root mean square), which misses our bar of 0.6, though an absorption also has the attraction that these leave out. The error in a change was 1.2 eV, against 2.1 for predicting none. HSE06's thermodynamic levels in two silicate glasses failed against redox potentials in melts: under 80% of pairs were in order, and changes were worse than predicting none. A melt compensates each charge and these cells don't, and the errors follow the defect's charge, by about 1 eV for each unit.", "definitions": "A level is the Fermi level at which two relaxed charges are equal in energy, whatever barrier lies between them. A vertical level keeps the atoms of its first charge, and has no attraction between electron and hole. Each method's edges are its own highest filled and lowest empty levels of the same cell with nothing added. They can be tail states, and they and the film's own traps can lie on the miscoordinated atoms that a fast quench leaves. U is the level at which a charge gains an electron less that at which it loses one. It is given only at sites where every carrier is on or beside the defect, and the spin on the Ni changes in both steps with no bond between anions made or broken, so its mean needn't be the difference of the mean levels. A carrier counts as spread if under about half of it lies in a sphere of 15 atoms' volume. So small a cell can't hold a shallow, hydrogen-like state. A state with no unpaired electron is spin-restricted. Each method has its own state of each charge, which is the lowest that it found, except that one with a spread carrier has to be 0.7 eV lower to count, and one with a carrier trapped elsewhere 0.5 eV. Charges that weren't tried can be lower, as the film itself can trap further carriers. A bond is any contact within 0.45 Å of the covalent radii's sum that no third atom bridges at over 80°. Formation energies have the Fermi level at the method's own valence edge, and exchange atoms with fcc Ni and grey Sn. They leave out what the glass itself gained, where undoing the defect shows a gain. If the Ni held all the change, its formal valence would be the charge plus 4. An atom's spin or share is that in its Voronoi cell.", "charges_tried": ["+1", "0", "−1", "−2", "−3"], "site": "5 of 6", "place_angstrom": [8.58, 7.84, 10.12], "bonds_of_the_Sn_that_was_there_in_r2scan": "O at 2.08, O at 2.10, O at 2.14, O at 2.16, O at 2.23, O at 2.28, O at 2.48 Å", "the_host_cells_atoms_by_number_of_bonds_in_r2scan": {"O": {"2": 4, "3": 64, "4": 2}, "Sn": {"5": 5, "6": 27, "7": 3}}, "structure_before_relaxing_made_from_the_r2scan_host": {"lattice_angstrom": [[10.999, 0.039, -0.393], [0.041, 11.011, -0.173], [-0.396, -0.174, 11.246]], "positions_angstrom": {"O1": [5.16, 1.58, 5.37], "O2": [10.56, 9.31, 7.0], "O3": [10.29, 1.19, 9.83], "O4": [6.79, 6.01, 6.12], "O5": [5.64, 6.59, 3.9], "O6": [10.06, 11.08, 2.39], "O7": [3.19, 2.37, 7.11], "O8": [4.18, -0.29, 0.01], "O9": [5.4, 4.5, 10.66], "O10": [1.7, 9.64, 9.45], "O11": [12.05, 3.11, 1.48], "O12": [3.47, 4.23, 0.75], "O13": [0.71, -0.47, 5.61], "O14": [5.01, 7.01, 1.04], "O15": [10.18, 3.04, 3.73], "O16": [3.31, -0.36, 6.26], "O17": [2.47, 1.65, 10.65], "O18": [0.28, 3.88, 10.77], "O19": [10.92, 8.22, 2.92], "O20": [6.05, 0.03, 3.62], "O21": [4.63, 1.61, 9.23], "O22": [2.58, 7.55, 3.49], "O23": [3.5, 5.84, 5.89], "O24": [7.61, 5.75, 9.21], "O25": [5.0, 4.12, 6.96], "O26": [7.13, 2.93, 7.79], "O27": [7.72, 1.89, 2.9], "O28": [1.8, 4.01, 5.3], "O29": [8.83, 4.14, 5.63], "O30": [1.65, 6.18, 11.36], "O31": [4.66, 9.42, 1.79], "O32": [8.1, 6.83, 0.45], "O33": [9.49, 3.71, 8.27], "O34": [7.95, 8.96, 8.23], "O35": [3.22, 4.44, 9.3], "O36": [4.24, 3.69, 3.84], "O37": [2.08, 5.08, 2.97], "O38": [7.77, 4.01, 1.56], "O39": [9.13, 8.02, 5.48], "O40": [1.6, 7.79, 5.93], "O41": [6.19, 11.22, 7.11], "O42": [0.93, 4.31, 7.7], "O43": [1.56, 1.57, 4.4], "O44": [6.83, 9.16, 5.61], "O45": [9.15, 0.39, 7.73], "O46": [7.7, 10.98, 0.9], "O47": [7.83, 8.57, 2.98], "O48": [0.97, 6.83, 8.59], "O49": [8.4, 6.04, 3.49], "O50": [4.33, 9.01, 4.5], "O51": [-0.01, 5.86, 5.43], "O52": [10.19, 6.53, 10.22], "O53": [1.21, 0.37, 1.1], "O54": [1.89, 8.91, 0.87], "O55": [4.59, 9.71, 8.84], "O56": [9.59, 6.15, 7.47], "O57": [-0.06, 1.91, 6.45], "O58": [7.27, 0.79, 9.9], "O59": [8.19, 2.99, 10.65], "O60": [1.47, 0.69, 8.34], "O61": [5.68, 2.21, 1.03], "O62": [6.97, 8.93, -0.85], "O63": [1.99, 10.18, 3.09], "O64": [9.65, 8.79, 0.7], "O65": [3.67, 1.5, 2.64], "O66": [10.3, 5.55, 1.67], "O67": [3.43, 7.5, 10.03], "O68": [6.59, 3.73, 4.27], "O69": [8.82, 11.02, 4.71], "O70": [10.29, 9.07, 9.7], "Sn71": [8.4, 3.98, 3.48], "Sn72": [6.51, 10.19, 8.89], "Sn73": [2.29, 9.3, 4.84], "Sn74": [1.85, 6.11, 4.68], "Sn75": [5.34, 10.54, 5.31], "Sn76": [7.97, 4.87, 7.37], "Sn77": [5.09, 8.84, -0.18], "Sn78": [0.31, 9.62, 1.94], "Sn79": [-0.17, 5.15, 9.22], "Sn80": [7.42, 7.38, 4.67], "Sn81": [8.59, 1.99, 8.88], "Sn82": [2.4, 3.07, 3.42], "Sn83": [10.82, 3.91, 5.6], "Sn84": [-0.12, -0.47, 9.06], "Sn85": [3.07, -0.22, 1.71], "Sn86": [10.83, 7.4, 6.47], "Sn87": [3.59, 5.68, 10.91], "Sn88": [5.25, 4.98, 5.13], "Sn89": [5.58, 2.09, 3.35], "Sn90": [7.99, 10.62, 2.82], "Sn91": [7.33, 4.84, 11.03], "Sn92": [1.1, 7.9, 10.33], "Sn93": [2.93, 4.38, 7.31], "Sn94": [3.11, 0.05, 9.41], "Sn95": [8.66, 9.8, 6.38], "Sn96": [4.52, 3.03, -0.44], "Sn97": [9.34, 7.26, 2.1], "Sn98": [-0.47, 0.97, 4.65], "Sn99": [4.43, 7.76, 2.85], "Sn100": [1.85, 1.08, 6.4], "Sn101": [1.06, 2.13, 0.14], "Sn102": [5.31, 2.14, 7.32], "Sn103": [7.63, 1.91, 0.76], "Sn104": [12.01, 5.13, 0.87], "Ni105": [8.58, 7.84, 10.12]}}, "gap_in_hse06_ev": 2.3, "gap_in_r2scan_ev": 1.23, "levels": [{"charges": "+1/0", "above_valence_edge_in_hse06_ev": 1.67, "below_conduction_edge_in_hse06_ev": 0.63, "above_valence_edge_in_r2scan_ev": 0.88, "notes_on_hse06": ["Here the spin changes on the atoms beside the Ni, and hardly on the Ni itself."]}, {"charges": "0/−1", "above_valence_edge_in_hse06_ev": 2.53, "below_conduction_edge_in_hse06_ev": -0.23, "above_valence_edge_in_r2scan_ev": 1.08, "notes_on_hse06": ["Here it lies above the conduction edge, so charge −1 is at best metastable."]}, {"charges": "−1/−2", "above_valence_edge_in_hse06_ev": 1.28, "below_conduction_edge_in_hse06_ev": 1.02, "above_valence_edge_in_r2scan_ev": 0.83}, {"charges": "−2/−3", "above_valence_edge_in_hse06_ev": null, "below_conduction_edge_in_hse06_ev": null, "notes_on_hse06": ["Here there is no value, as a carrier is spread over the cell at charge −3."]}, {"charges": "0/−2", "above_valence_edge_in_hse06_ev": 1.9, "below_conduction_edge_in_hse06_ev": 0.4, "above_valence_edge_in_r2scan_ev": 0.95}], "vertical_levels": [{"from_charge": "0", "to_charge": "+1", "above_valence_edge_in_hse06_ev": -0.19, "below_conduction_edge_in_hse06_ev": 2.49, "notes_on_hse06": ["Here it lies within the valence band."]}, {"from_charge": "−1", "to_charge": "−2", "above_valence_edge_in_hse06_ev": 2.91, "below_conduction_edge_in_hse06_ev": -0.61, "notes_on_hse06": ["Here it lies within the conduction band."]}], "states_in_hse06": [{"charge": "+1", "unpaired_electrons": 3, "carriers": "on or beside the defect", "lowest_of_the_charges_tried_at_fermi_levels": "below 1.67 eV", "formation_energy_in_r2scan_ev": 2.89, "correction_included_in_hse06_ev": 0.03, "bonds_of_the_added_Ni": "O at 1.99, O at 2.00, O at 2.04, O at 2.06, O at 2.18 Å", "new_bonds_between_anions": ["O64–O70 at 1.30 Å"], "atoms_with_most_spin": [{"atom": "Ni105", "spin": 1.79}, {"atom": "O64", "spin": 0.61, "from_the_added_atom_angstrom": 2.0, "bonds": "O at 1.29, Ni at 2.00 Å"}, {"atom": "O70", "spin": 0.39, "from_the_added_atom_angstrom": 3.1, "bonds": "O at 1.29, Sn at 2.19 Å"}], "other_minima": [{"uncorrected_energy_over_this_in_hse06_ev": 0.05, "unpaired_electrons": 1}, {"uncorrected_energy_over_this_in_hse06_ev": 0.31, "unpaired_electrons": 1, "carriers": "some trapped elsewhere in the film"}, {"uncorrected_energy_over_this_in_hse06_ev": 0.49, "unpaired_electrons": 3}, {"uncorrected_energy_over_this_in_hse06_ev": 0.6, "unpaired_electrons": 1}, {"uncorrected_energy_over_this_in_hse06_ev": 0.6, "unpaired_electrons": 3}], "unpaired_electrons_tried_in_either_method": [1, 3, 5], "starts": {"HSE06": 8, "r²SCAN": 24}, "largest_force_ev_per_angstrom": 0.044, "relaxed_positions_of_atoms_that_moved_over_0.15_angstrom": {"O2": [10.35, 9.2, 7.33], "O10": [1.45, 9.64, 9.54], "O12": [3.61, 4.04, 0.79], "O16": [3.31, -0.26, 6.12], "O18": [0.41, 3.93, 10.69], "O19": [10.73, 8.11, 2.12], "O30": [1.92, 6.18, 11.69], "O32": [7.82, 6.88, 0.36], "O34": [7.71, 9.03, 8.14], "O37": [1.71, 5.15, 2.97], "O46": [7.84, 10.92, 0.96], "O52": [10.66, 6.55, 10.31], "O55": [4.43, 9.81, 8.52], "O61": [5.7, 2.05, 1.02], "O62": [6.7, 9.02, -0.92], "O64": [9.33, 8.88, -0.3], "O66": [9.9, 5.43, 1.21], "O70": [9.92, 9.51, 10.73], "Sn72": [6.33, 10.26, 8.86], "Sn77": [5.03, 8.75, -0.01], "Sn78": [0.4, 9.78, 1.79], "Sn82": [2.31, 3.16, 3.34], "Sn84": [-0.09, -0.3, 8.91], "Sn87": [3.72, 5.54, 11.06], "Sn91": [7.46, 4.78, 11.11], "Sn92": [1.38, 7.71, 10.37], "Sn97": [9.05, 7.16, 1.89], "Sn104": [11.8, 5.31, 0.75], "Ni105": [7.74, 7.6, 9.77]}}, {"charge": "0", "unpaired_electrons": 2, "carriers": "on or beside the defect", "lowest_of_the_charges_tried_at_fermi_levels": "above 1.67 eV and below 1.90 eV", "formation_energy_in_r2scan_ev": 3.77, "bonds_of_the_added_Ni": "O at 1.97, O at 2.09, O at 2.16, O at 2.29, O at 2.33 Å", "new_bonds_between_anions": ["O64–O70 at 1.42 Å"], "atoms_with_most_spin": [{"atom": "Ni105", "spin": 1.78}], "other_minima": [{"uncorrected_energy_over_this_in_hse06_ev": 1.42, "unpaired_electrons": 4}], "unpaired_electrons_tried_in_either_method": [0, 2, 4], "starts": {"HSE06": 2, "r²SCAN": 26}, "largest_force_ev_per_angstrom": 0.045, "relaxed_positions_of_atoms_that_moved_over_0.15_angstrom": {"O19": [10.69, 8.26, 2.37], "O24": [7.67, 5.63, 9.29], "O27": [7.68, 1.89, 2.74], "O30": [1.72, 6.21, 11.51], "O34": [7.92, 9.03, 8.08], "O38": [7.58, 4.26, 1.68], "O46": [7.64, 10.74, 0.97], "O49": [8.43, 6.01, 3.64], "O55": [4.53, 9.78, 8.63], "O59": [8.1, 2.88, 10.79], "O62": [6.83, 8.84, -0.95], "O64": [9.97, 9.43, -0.27], "O70": [10.38, 9.2, 9.81], "Sn78": [0.29, 9.78, 1.73], "Sn97": [9.18, 7.08, 2.11], "Sn103": [7.54, 1.62, 0.65], "Ni105": [8.44, 7.5, 10.04]}}, {"charge": "−1", "unpaired_electrons": 1, "carriers": "on or beside the defect", "formation_energy_in_r2scan_ev": 4.85, "correction_included_in_hse06_ev": 0.2, "bonds_of_the_added_Ni": "O at 1.79, O at 1.85, O at 1.86, O at 1.88 Å", "atoms_with_most_spin": [{"atom": "Ni105", "spin": 0.99}], "other_minima": [{"uncorrected_energy_over_this_in_hse06_ev": 0.25, "unpaired_electrons": 3}, {"uncorrected_energy_over_this_in_hse06_ev": 0.68, "unpaired_electrons": 3, "carriers": "some away from the defect"}, {"uncorrected_energy_over_this_in_hse06_ev": 0.68, "unpaired_electrons": 1, "carriers": "some spread over the cell"}], "unpaired_electrons_tried_in_either_method": [1, 3], "starts": {"HSE06": 4, "r²SCAN": 24}, "largest_force_ev_per_angstrom": 0.036, "relaxed_positions_of_atoms_that_moved_over_0.15_angstrom": {"O3": [10.28, 1.06, 9.92], "O24": [7.47, 5.46, 9.1], "O26": [7.16, 2.82, 7.69], "O32": [8.33, 6.84, 0.38], "O34": [7.87, 9.11, 8.04], "O52": [10.15, 6.12, 10.39], "O55": [4.51, 9.8, 8.71], "O62": [6.83, 8.99, -0.82], "O66": [10.37, 5.57, 1.88], "O70": [10.39, 8.74, 9.74], "Sn92": [1.3, 7.87, 10.34], "Ni105": [9.11, 7.66, 10.53]}}, {"charge": "−2", "unpaired_electrons": 2, "carriers": "on or beside the defect", "lowest_of_the_charges_tried_at_fermi_levels": "above 1.90 eV", "formation_energy_in_r2scan_ev": 5.67, "correction_included_in_hse06_ev": 0.4, "bonds_of_the_added_Ni": "O at 2.00, O at 2.09, O at 2.17, O at 2.25, O at 2.30 Å", "atoms_with_most_spin": [{"atom": "Ni105", "spin": 1.79}], "other_minima": [{"uncorrected_energy_over_this_in_hse06_ev": 0.12, "unpaired_electrons": 2}], "unpaired_electrons_tried_in_either_method": [0, 2], "starts": {"HSE06": 2, "r²SCAN": 14}, "largest_force_ev_per_angstrom": 0.008, "relaxed_positions_of_atoms_that_moved_over_0.15_angstrom": {"O2": [10.5, 9.28, 7.28], "O3": [10.38, 1.42, 9.86], "O6": [10.04, 11.43, 2.17], "O8": [4.1, -0.44, -0.04], "O10": [1.55, 9.58, 9.51], "O12": [3.54, 4.05, 0.67], "O15": [10.03, 3.09, 3.73], "O17": [2.54, 1.69, 10.47], "O18": [0.39, 4.09, 10.79], "O19": [11.25, 6.61, 2.52], "O20": [6.28, 0.04, 3.71], "O23": [3.38, 5.75, 5.83], "O27": [7.58, 2.06, 2.64], "O28": [1.63, 4.04, 5.11], "O29": [8.82, 4.12, 5.78], "O30": [1.72, 6.18, 11.56], "O32": [8.1, 7.05, 0.42], "O33": [9.46, 3.77, 8.47], "O37": [2.32, 5.08, 2.86], "O38": [7.29, 4.53, 1.78], "O40": [1.48, 7.88, 5.75], "O46": [7.64, 10.68, 0.98], "O47": [7.52, 8.34, 3.04], "O49": [8.59, 6.0, 3.66], "O51": [0.02, 5.88, 5.61], "O52": [10.35, 6.87, 10.12], "O53": [1.38, 0.59, 1.01], "O55": [4.48, 9.81, 8.55], "O59": [8.02, 2.87, 10.85], "O61": [5.63, 2.02, 0.77], "O62": [6.77, 8.87, -1.01], "O63": [1.85, 10.19, 2.99], "O64": [9.81, 8.94, 2.0], "O66": [9.8, 5.2, 1.0], "O68": [6.62, 3.62, 4.46], "O69": [8.96, 10.9, 4.6], "O70": [10.01, 9.71, 10.37], "Sn71": [8.26, 3.97, 3.39], "Sn72": [6.43, 10.11, 8.8], "Sn74": [1.68, 6.14, 4.48], "Sn78": [0.14, 10.05, 1.4], "Sn80": [7.49, 7.32, 4.8], "Sn84": [-0.23, -0.43, 9.31], "Sn90": [8.17, 10.24, 2.8], "Sn91": [7.43, 4.89, 11.21], "Sn92": [1.23, 7.79, 10.39], "Sn96": [4.64, 3.04, -0.62], "Sn97": [9.29, 6.98, 2.03], "Sn99": [4.56, 7.74, 2.94], "Sn101": [1.24, 2.39, 0.07], "Sn103": [7.51, 1.55, 0.64], "Sn104": [11.83, 5.29, 1.04], "Ni105": [8.31, 7.59, 9.91]}}, {"charge": "−3", "unpaired_electrons": 3, "carriers": "some spread over the cell", "bonds_of_the_added_Ni": "O at 2.00, O at 2.09, O at 2.19, O at 2.22, O at 2.29 Å", "atoms_with_most_spin": [{"atom": "Ni105", "spin": 1.8}], "other_minima": [{"uncorrected_energy_over_this_in_hse06_ev": 0.0, "unpaired_electrons": 1}, {"uncorrected_energy_over_this_in_hse06_ev": 0.15, "unpaired_electrons": 1}], "unpaired_electrons_tried_in_either_method": [1, 3], "starts": {"HSE06": 5, "r²SCAN": 19}, "largest_force_ev_per_angstrom": 0.01, "relaxed_positions_of_atoms_that_moved_over_0.15_angstrom": {"O2": [10.51, 9.28, 7.28], "O3": [10.39, 1.42, 9.86], "O6": [10.04, 11.44, 2.15], "O8": [4.12, -0.44, -0.05], "O10": [1.56, 9.58, 9.5], "O12": [3.55, 4.04, 0.67], "O15": [10.04, 3.09, 3.73], "O17": [2.55, 1.68, 10.48], "O18": [0.4, 4.09, 10.79], "O19": [11.25, 6.61, 2.52], "O20": [6.28, 0.04, 3.7], "O23": [3.38, 5.75, 5.83], "O27": [7.61, 2.05, 2.64], "O28": [1.63, 4.04, 5.1], "O29": [8.82, 4.12, 5.79], "O30": [1.73, 6.18, 11.57], "O32": [8.1, 7.05, 0.43], "O33": [9.46, 3.77, 8.48], "O37": [2.32, 5.08, 2.85], "O38": [7.29, 4.53, 1.78], "O40": [1.49, 7.88, 5.75], "O46": [7.62, 10.67, 0.98], "O47": [7.55, 8.33, 3.04], "O49": [8.6, 5.99, 3.67], "O51": [0.02, 5.88, 5.61], "O52": [10.36, 6.87, 10.12], "O53": [1.39, 0.59, 1.0], "O55": [4.49, 9.8, 8.53], "O59": [8.02, 2.87, 10.85], "O61": [5.65, 2.02, 0.79], "O62": [6.78, 8.85, -1.03], "O63": [1.84, 10.19, 2.99], "O64": [9.82, 8.94, 2.0], "O66": [9.8, 5.2, 1.0], "O68": [6.62, 3.62, 4.46], "O69": [8.96, 10.91, 4.6], "O70": [10.02, 9.71, 10.37], "Sn71": [8.26, 3.96, 3.39], "Sn72": [6.44, 10.11, 8.79], "Sn74": [1.68, 6.13, 4.48], "Sn77": [5.11, 8.75, -0.06], "Sn78": [0.14, 10.05, 1.4], "Sn80": [7.49, 7.32, 4.8], "Sn84": [-0.22, -0.42, 9.31], "Sn90": [8.17, 10.24, 2.8], "Sn91": [7.43, 4.89, 11.21], "Sn92": [1.24, 7.79, 10.39], "Sn96": [4.65, 3.03, -0.61], "Sn97": [9.28, 6.99, 2.04], "Sn99": [4.56, 7.73, 2.94], "Sn101": [1.25, 2.39, 0.07], "Sn103": [7.53, 1.54, 0.64], "Sn104": [11.83, 5.29, 1.04], "Ni105": [8.31, 7.6, 9.9]}}]}